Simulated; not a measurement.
{"formula": "HoNi5Ge3", "space_group": "Pnma", "property": "electric field gradients and quadrupole couplings", "method": {"name": "r²SCAN", "program": "our DFT code", "known_error": "In our tests on 74 crystals, 83 quadrupole couplings of various elements lay typically 10% from the measured ones, and within 25% four times in five, though small ones can be far off."}, "notes": ["The gradients are for atoms at rest. Vzz is the tensor's principal value of largest size. A coupling is the size of eQVzz/h, for the isotope's tabulated quadrupole moment Q (Stone, IAEA, INDC(NDS)-0833, 2021). A site's number counts its element's sites in the structure's order.", "In our tests on five metals of lanthanides with 4f in the core, each relaxed in both codes, our DFT code's and VASP's gradients at atoms other than the lanthanide and Pt differed by up to a quarter, and small ones and their asymmetries by more.", "Any hyperfine field from the 4f moments of Ho is left out.", "The remaining notes are on the crystal's structure and ground state.", "Ho is calculated as trivalent, with its 4f electrons held in the core, so their moment and levels are left out. Its PAW file is pslibrary's, regenerated with an added f projector that was set by agreement with VASP."], "caution": "Some of these results are doubtful; see the notes after them.", "values": {"sites": {"Ho": {"Vzz_1e21_V_per_m2": null}, "Ni1": {"Vzz_1e21_V_per_m2": 1.69, "asymmetry": 0.21, "isotope": "61Ni", "quadrupole_coupling_size_MHz": 6.61, "highest_NQR_line_MHz": 3.33}, "Ni2": {"Vzz_1e21_V_per_m2": -1.44, "asymmetry": 0.18, "isotope": "61Ni", "quadrupole_coupling_size_MHz": 5.64, "highest_NQR_line_MHz": 2.84}, "Ni3": {"Vzz_1e21_V_per_m2": -1.6, "asymmetry": 0.88, "isotope": "61Ni", "quadrupole_coupling_size_MHz": 6.28, "highest_NQR_line_MHz": 3.52}, "Ni4": {"Vzz_1e21_V_per_m2": -1.19, "asymmetry": 0.31, "isotope": "61Ni", "quadrupole_coupling_size_MHz": 4.65, "highest_NQR_line_MHz": 2.36}, "Ni5": {"Vzz_1e21_V_per_m2": -1.64, "asymmetry": 0.56, "isotope": "61Ni", "quadrupole_coupling_size_MHz": 6.43, "highest_NQR_line_MHz": 3.38}, "Ge1": {"Vzz_1e21_V_per_m2": 1.69, "asymmetry": 0.79, "Vzz_axis": "at 44° to its shortest bond (to Ni)", "isotope": "73Ge", "quadrupole_coupling_size_MHz": 8.01, "highest_NQR_line_MHz": 1.27}, "Ge2": {"Vzz_1e21_V_per_m2": 7.88, "asymmetry": 0.82, "Vzz_axis": "at 81° to its shortest bond (to Ni)", "isotope": "73Ge", "quadrupole_coupling_size_MHz": 37.4, "highest_NQR_line_MHz": 5.88}, "Ge3": {"Vzz_1e21_V_per_m2": -5.35, "asymmetry": 0.55, "Vzz_axis": "towards a neighbouring Ni", "isotope": "73Ge", "quadrupole_coupling_size_MHz": 25.4, "highest_NQR_line_MHz": 4.12}}}, "structure": {"cell": {"a": 18.894, "b": 3.82, "c": 6.775}, "sites": [["Ho", "4c", 0.1452, 0.25, 0.1213], ["Ni", "4c", 0.0132, 0.25, 0.3827], ["Ni", "4c", 0.1123, 0.25, 0.6431], ["Ni", "4c", 0.2923, 0.25, 0.9271], ["Ni", "4c", 0.3001, 0.25, 0.3125], ["Ni", "4c", 0.4956, 0.25, 0.6338], ["Ge", "4c", 0.2367, 0.25, 0.6186], ["Ge", "4c", 0.4136, 0.25, 0.9083], ["Ge", "4c", 0.4245, 0.25, 0.3519]], "relaxed_in": "r²SCAN", "starting_structure": "a calculated one from the Materials Project"}, "ground_state": {"method": "r²SCAN", "program": "our DFT code", "energy_above_hull_meV_per_atom": 0, "magnetic_order_without_4f_moments": "none"}, "notes_on_the_results": {"notes": ["In 10²¹ V/m², Vzz comes out as +4.82 (asymmetry 0.41) at Ho. That isn't given as a value, since the 4f electrons are frozen as a round shell, which leaves out their own gradient.", "By Löwdin's projections, Ge1's p orbital along the axis of Vzz holds 1.08 electrons, and the two across it 1.12 each on average; Ge2's p orbital along the axis of Vzz holds 0.98 electrons, and the two across it 1.11 each on average; Ge3's p orbital along the axis of Vzz holds 1.14 electrons, and the two across it 1.05 each on average. These counts move charge from anions to cations, so they compare only between sites with like neighbours, and to about 0.03 electron. In our tests an imbalance of under 0.2 electron followed the gradient poorly.", "The gradient at Ni1, Ni2, Ni3, Ni4 and Ni5 is less sure than the known error says. In our repeats of gradients over 0.3 × 10²¹ V/m² that passed our other checks, our DFT code's and VASP's sizes differed by over a quarter at 17 of 48 sites of Ni and 12 of 44 of Ir, against 4% of all others.", "At Ni1, Ni2, Ni3, Ni4 and Ni5, a coarser mesh of k-points may change the gradient by up to a quarter, or by 0.04 × 10²¹ V/m² where it is small.", "Where the asymmetry is near 1, Vzz's sign and axis say little."]}, "run_times": {"this_property": ["Our DFT code, r²SCAN single point with electric field gradients, 2 runs (36 atoms): 98 s (120 k-points) and 3.7 min (200 k-points) on 16 vCPUs (Intel Xeon).", "Our DFT code, r²SCAN single point (36 atoms, 180 k-points): 68 s on 16 vCPUs (AMD EPYC).", "Together these used 1.7 vCPU-hours."]}}